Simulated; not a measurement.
{"formula": "Ag2Au4Ga3", "space_group": "Cmce", "property": "electric field gradients and quadrupole couplings", "method": {"name": "r²SCAN", "program": "dft", "known_error": "These runs use's own PAW data, which differ from the ground state's."}, "notes": ["The gradients are for atoms at rest. Vzz is the tensor's principal value of largest size. A coupling is the size of eQVzz/h, for the isotope's tabulated quadrupole moment Q (Stone, IAEA, INDC(NDS)-0833, 2021). A site's number counts its element's sites in the structure's order.", "Spin–orbit coupling is left out, which can move the gradients at and beside Au. In our tests it moved some heavy elements' by next to nothing, and Bi's in Bi₂Se₃ by over half."], "caution": "Some of these results are doubtful; see the notes after them.", "structure": {"cell": {"a": 5.682, "b": 16.121, "c": 7.126}, "sites": [["Ag", "8f", 0, 0.0768, 0.3802], ["Au", "8e", 0.25, 0.4243, 0.25], ["Au", "8f", 0, 0.1685, 0.0346], ["Ga", "4a", 0, 0, 0], ["Ga", "8e", 0.25, 0.2581, 0.25]], "relaxed_in": "r²SCAN", "starting_structure": "a calculated one from the Alexandria database"}, "values": {"sites": {"Ag": {"Vzz_1e21_V_per_m2": -3.7, "asymmetry": 0.09}, "Au1": {"Vzz_1e21_V_per_m2": -9.7, "asymmetry": 0.39, "Vzz_axis": "at 36° to its shortest bond (to Ga)", "isotope": "197Au", "quadrupole_coupling_size_MHz": 128, "highest_NQR_line_MHz": 65.7}, "Au2": {"Vzz_1e21_V_per_m2": -14.9, "asymmetry": 0.24, "Vzz_axis": "at 35° to its shortest bond (to Ga)", "isotope": "197Au", "quadrupole_coupling_size_MHz": 197, "highest_NQR_line_MHz": 99.2}, "Ga1": {"Vzz_1e21_V_per_m2": -7.33, "asymmetry": 0.08, "isotope": "69Ga", "quadrupole_coupling_size_MHz": 30.3, "highest_NQR_line_MHz": 15.2}, "Ga2": {"Vzz_1e21_V_per_m2": 4.11, "asymmetry": 0.6, "isotope": "69Ga", "quadrupole_coupling_size_MHz": 17.0, "highest_NQR_line_MHz": 8.99}}}, "ground_state": {"method": "r²SCAN", "program": "dft", "energy_above_hull_meV_per_atom": 58, "magnetic_order": "none"}, "notes_on_the_results": {"notes": ["By Löwdin's projections in the DFT code, Au1's d orbitals hold 9.67 electrons, and dxy + dx²−y² − (dxz + dyz)/2 − dz² is +0.04, with z along the axis of Vzz; Au2's d orbitals hold 9.61 electrons, and dxy + dx²−y² − (dxz + dyz)/2 − dz² is +0.06, with z along the axis of Vzz. These counts move charge from anions to cations, so they compare only between sites with like neighbours, and to about 0.03 electron. A positive imbalance makes Vzz more positive, but uneven p orbitals, which aren't counted, often outweigh it.", "The gradient at Au1 and Au2 is less sure than the known error says. Those of linear gold(I) were 11 to 38% too small, and those of square-planar gold(III) up to 1.9 mm/s off, most of all where the measured one is near zero.", "At Ag, Ga1 and Ga2, a coarser mesh of k-points may change the gradient by up to a quarter, or by 0.04 × 10²¹ V/m² where it is small."]}, "run_times": {"this_property": ["r²SCAN single point with electric field gradients (18 atoms, 576 k-points): 4.9 min on 4 vCPUs (Intel Xeon).", "r²SCAN single point with electric field gradients on a coarser k-mesh as a check (18 atoms, 270 k-points): 2.7 min on 4 vCPUs (Intel Xeon).", "r²SCAN single point (18 atoms, 270 k-points): 43 s on 16 vCPUs (Intel Xeon).", "Together these used 42 vCPU-minutes."]}}